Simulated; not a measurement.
{"formula": "Cs2Li2NbTe4", "space_group": "C222", "property": "magnetic ground state among collinear orders", "method": {"name": "r²SCAN+rVV10", "program": "dft", "known_error": "On metals with no moment on V to Ni or in an f shell in our tests, it told rightly whether a magnet has a net moment or is an antiferromagnet in 4 of 7, gave moments to 7 of 18 that have no magnetic order, and made weak magnets' moments several times too large. Its competing phases and elements may have used any of our builds. Put on one zero, their energies agreed within 0.13 meV per atom in nine of ten, but about one magnetic run in fifty ended in another state."}, "notes": ["The moments are spins alone, and a site's is that within a sphere whose radius is about 0.4 of its atom's shortest bond.", "The values with spin–orbit coupling rest on a further run, with no atom moved and the spins started along c. All the others leave it out.", "The polarisation is averaged over about 0.1 eV.", "r²SCAN+rVV10 can give a metal moments that are too large, or that the real one lacks, and can choose the wrong order."], "caution": "Some of these results are doubtful; see the notes after them.", "values": {"magnetic_order": "ferromagnetic", "kind_of_order_is_decided_in_this_method": false, "net_moment_μB_per_formula_unit": 1.0, "magnetisation_T": 0.036, "site_moments_μB": {"Nb": 0.7}, "spin_polarisation_at_fermi_level_percent": 100, "whole_band_gap_of_the_insulating_spin_eV": 1.75, "with_spin_orbit": {"sizes_of_spin_moments_μB": {"Nb": 0.69}, "net_spin_moment_μB_per_formula_unit": 1.0}, "without_it_on_the_same_k_points": {"sizes_of_spin_moments_μB": {"Nb": 0.69}, "net_spin_moment_μB_per_formula_unit": 1.0}, "list_of_orders": [{"order": "parallel spins", "energy_meV_per_magnetic_atom": 0}, {"order": "spins opposed in none of the Nb–Nb pairs at 6.63 Å and all at 8.14 Å", "energy_meV_per_magnetic_atom": 4.5}, {"order": "spins opposed in 1/4 of the Nb–Nb pairs at 6.63 Å and half at 8.14 Å", "energy_meV_per_magnetic_atom": 10.2}, {"order": "spins opposed in all of the Nb–Nb pairs at 6.63 Å and half at 8.14 Å", "energy_meV_per_magnetic_atom": 12.1}]}, "structure": {"cell": {"a": 6.632, "b": 14.867, "c": 6.619}, "sites": [["Cs", "4k", 0.25, 0.25, 0.2639], ["Li", "2a", 0, 0, 0], ["Li", "2c", 0.5, 0, 0.5], ["Nb", "2b", 0, 0.5, 0], ["Te", "8l", 0.236, 0.3982, 0.766]], "relaxed_in": "r²SCAN+rVV10", "starting_structure": "a calculated one from the Open Quantum Materials Database"}, "ground_state": {"method": "r²SCAN+rVV10", "program": "dft", "energy_above_hull_meV_per_atom": 55}, "notes_on_the_results": {"notes": ["By their coarse meshes of k-points, the list's energies can be several meV off.", "The magnetic order is undecided, since the lowest states are too close to rank with confidence. One of them has opposed spins and no net moment, and the values are for another.", "This is the lowest state found from eight collinear starts. The list's distances and energies, per Nb, are from rougher runs with fewer k-points, on the structure relaxed from parallel spins. With the full k-points, and relaxed only where that promised a gain, the best other state lies 3.4 meV per Nb higher. The list leaves out further states, from +13.3 up.", "It is a half-metal, with its gap in the minority spin."]}}